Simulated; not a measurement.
{"formula": "FrNp3O9", "space_group": "P2/m", "property": "band gap", "method": {"name": "HSE06, without phonons or spin–orbit coupling", "program": "dft"}, "notes": ["HSE06 exaggerates a metal's splitting of the spins, and can make a half-metal of one that really has no such gap, or no moments.", "The calculation keeps the crystal's symmetry, so it could miss a gap that needs orbitals or charges to order, or atoms to pair.", "The remaining notes are on the crystal's structure and ground state.", "Nearly all the compounds of Fr from which the hull is built are copies of like elements' compounds, so a missing competing phase is likelier than usual.", "A partly filled 5f shell has several states in r²SCAN, and a calculation can end in one that is up to 0.1 eV per atom above the lowest, with another gap and another ranking of the magnetic orders. An order of the 5f electrons can distort a crystal far more here than it really does: in our tests it strained a cubic one by 3.5%.", "The ground state's moments on neptunium are the spins alone, without the orbital moments that spin–orbit coupling brings. The real moments on neptunium, and their order, may be quite different, or they may vanish.", "r²SCAN can give a metal moments that are too large, or that the real one lacks, and can choose the wrong order."], "caution": "Some of these results are doubtful; see the notes after them.", "values": {"band_gap_eV": 0.0, "gap_of_one_spin_eV": 3.04}, "structure": {"cell": {"a": 8.018, "b": 4.151, "c": 8.054, "beta": 119.74}, "sites": [["Fr", "1a", 0, 0, 0], ["Np", "1e", 0.5, 0.5, 0], ["Np", "1f", 0, 0.5, 0.5], ["Np", "1h", 0.5, 0.5, 0.5], ["O", "1c", 0, 0, 0.5], ["O", "1d", 0.5, 0, 0], ["O", "1g", 0.5, 0, 0.5], ["O", "2n", 0.1954, 0.5, 0.7743], ["O", "2n", 0.2246, 0.5, 0.4088], ["O", "2n", 0.4105, 0.5, 0.1806]], "relaxed_in": "r²SCAN", "starting_structure": "a guess, made by putting other elements into another crystal's structure, with its cell estimated from like compounds, by learned potentials and a fit to DFT's volumes"}, "ground_state": {"method": "r²SCAN", "program": "dft", "energy_above_hull_meV_per_atom": 7, "band_gap_eV": 0.0, "band_gap_with_spin_orbit_eV": 0.0, "magnetic_order": "ferrimagnetic"}, "notes_on_the_results": {"notes": ["It is a half-metal in HSE06: the minority spin has a gap of 3.04 eV, with the Fermi level about 2.1 eV above the gap's lower edge.", "HSE06's state is the lower of two that were found with the d or f orbitals filled differently, by 4 meV per atom.", "In r²SCAN it is a half-metal too.", "The remaining notes are on the crystal's structure and ground state.", "The crystal's relaxation began in space group P6/mmm with 13 atoms in the primitive cell, and didn't keep that symmetry.", "Against the structure on which the magnetic orders were first compared, the lowest one's relaxation strains the crystal by up to 1.1% and shifts atoms by up to 0.20 Å.", "The ground state's Fermi level lies about 0.5 eV above a gap of about 0.5 eV, with 1 electron between them for every 13 atoms. r²SCAN puts the filled 5f levels of neptunium too high and the empty ones too low, which can close a gap, and then makes its magnetic order unreliable. Such salts are usually insulators, so the real crystal may well have a gap.", "Spin–orbit coupling takes the ground state's density of states at the Fermi level from 0.13 to 0.24 per eV per atom."], "on_the_method": {"known_error": "In our tests HSE06 and r²SCAN disagreed on which magnets are half-metals, as on Co₂MnSi and Co₂FeSi, and we have no test of one spin's gap against measurement."}}, "run_times": {"this_property": ["HSE06 single point with band energies, 4 runs (13 atoms, 64 k-points, bands at 8 k-points, spin-polarised): 15 to 38 min each on 32 vCPUs (Intel Xeon), summing to 86 min.", "PBEsol+U single point, 3 runs (13 atoms, 12 k-points, spin-polarised): 23 to 99 s each on 4 vCPUs (Intel Xeon), summing to 2.4 min.", "PBEsol+U search for the lowest filling of the orbitals (13 atoms, 12 k-points, spin-polarised, light settings): 2.2 min on 4 vCPUs (Intel Xeon).", "Together these used 46 vCPU-hours."]}}